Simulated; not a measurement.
{"formula": "AgInTeSe", "space_group": "Cc", "property": "point defect", "of": {"defect": "N on Te's site"}, "method": {"name": "r²SCAN+rVV10 supercell at one k-point, searched from several starting structures in PBEsol, corrected for its size, and set against HSE06's band edges", "program": "VASP 6.6.1, with our DFT code for the band edges and the permittivity, and pydefect 0.10.1 for the correction", "known_error": "Twenty-four acceptors' levels were 0.26 eV from measured ones on average, and mostly too deep; formation energies were 0.5 eV off for Schottky and Frenkel pairs, nearly all in halides, and a like calculation of neutral oxygen vacancies was 0.8 eV off."}, "notes": ["Charges from +1 to −1 were calculated, in a supercell of 48 atoms whose images lie 11.7 Å apart. There, at one mean-value k-point, away from Γ, VASP relaxed eight defect structures with PBEsol, and then, with r²SCAN+rVV10, the best at each charge that the defect held. A relaxation stops, often at its first step in the second functional, once it is predicted to gain under 4 meV more in the first or 8 meV in the second, and that gain is counted. One that runs out of steps may have up to 50 meV left. The size correction (after Kumagai and Oba) uses a static permittivity of 10.3 to 11.2 by axis, from our DFT code's perturbation theory with r²SCAN. That functional gives this crystal a direct gap of only 0.48 eV, so the permittivity is a rough one, from a coarse k-mesh that avoids the points of high symmetry.", "N₂ is taken as no richer than at 1000 K and 1 bar, and all else is at 0 K.", "Only the nearest neighbours are listed, so longer bonds may be left out.", "The remaining notes are on the crystal's structure and ground state.", "r²SCAN+rVV10 puts Cu's and Ag's filled d levels too high, so such a compound's gap is typically 0.6 to 1.1 eV too narrow, and can close.", "With spin–orbit coupling a gap in r²SCAN+rVV10 is usually too narrow, so it needn't be nearer the real one than the gap without."], "structure": {"cell": {"a": 8.888, "b": 8.899, "c": 7.527, "beta": 125.23}, "sites": [["Ag", "4a", 0, 0.1396, 0], ["In", "4a", 0.0198, 0.383, 0.4984], ["Te", "4a", 0.135, 0.1214, 0.7482], ["Se", "4a", 0.1362, 0.3796, 0.2495]], "relaxed_in": "r²SCAN+rVV10", "starting_structure": "a calculated one from the Open Quantum Materials Database"}, "values": {"host_band_gap_eV": 0.92, "stable_charges": [0, -1], "transition_levels": [{"charges": "0/-1", "above_valence_band_eV": 0.04, "below_conduction_band_eV": 0.88, "kind": "shallow acceptor"}], "formation_energy_with_fermi_level_at_valence_band_top_eV": {"0": 3.79, "-1": 3.84}, "formation_energy_with_fermi_level_in_mid_gap_eV": 3.38, "growth_for_these_energies": {"favours_the_defect": "most", "chemical_potentials_from_elements_at_0_K_eV": {"N": -1.03, "Te": -0.24}, "in_equilibrium_with": ["the phases into which the crystal would decompose, in its place", "elemental Ag", "N₂ gas at 1000 K and 1 bar", "solid Ag₂Te from the Materials Project"]}}, "ground_state": {"method": "r²SCAN+rVV10", "program": "our DFT code", "energy_above_hull_meV_per_atom": 7, "magnetic_order": "none"}, "notes_on_the_results": {"notes": ["Aligned by the mean electrostatic potential, HSE06's valence-band top lies 0.29 eV below r²SCAN+rVV10's, and its conduction-band bottom 0.20 eV above r²SCAN+rVV10's, whose gap is 0.43 eV with the supercell's settings. These values leave out spin–orbit coupling, which narrows the ground state's gap by 0.10 eV. Unless it is said below, a deep level stays put while those edges move, so its depth changes by that edge's shift.", "The level (0/−1) is shallow: no deeper state of its hole was found by a search that began in PBEsol, and a hydrogen-like model with a calculated band mass of 0.37 free-electron masses binds it by roughly 0.045 eV.", "At a charge of −1, it has 2 In at 2.11 Å and 2 Ag at 2.22 Å, where Te had 2 Ag at 2.78 Å and 2 In at 2.79 Å, and lies 0.4 Å off the site, and 2 Ag atoms have moved 0.8 Å towards the defect's site.", "These energies put the crystal 7 meV per atom above its competing phases of other formulas, which is within the functional's error, so it is taken as level with them, which narrows the chemical potentials' range or fixes them."]}, "run_times": {"this_property": ["Our DFT code, r²SCAN single point, 2 runs (8 atoms): 12 s (36 k-points) and 30 s (180 k-points) on 4 vCPUs (AMD EPYC).", "Our DFT code, r²SCAN single point with band energies (8 atoms, 100 k-points, bands at 146 k-points): 18 s on 16 vCPUs (AMD EPYC).", "Our DFT code, r²SCAN single point with band energies (8 atoms, 100 k-points, bands at 5 k-points): 19 s on 4 vCPUs (AMD EPYC).", "Our DFT code, HSE06 single point with band energies (8 atoms, 75 k-points, bands at 1 k-point): 2.7 min on 16 vCPUs (AMD EPYC).", "Our DFT code, HSE06 single point (8 atoms, 75 k-points): 2.3 min on 16 vCPUs (AMD EPYC).", "Our DFT code, r²SCAN single point with band energies (8 atoms, 75 k-points, bands at 4 k-points): 14 s on 4 vCPUs (AMD EPYC).", "Our DFT code, r²SCAN DFPT permittivity and Born charges with their ground state (8 atoms, 32 k-points): 2.3 min on 16 vCPUs (AMD EPYC).", "Our DFT code, r²SCAN DFPT Γ-point phonons with their ground state (8 atoms, 32 k-points): 12 min on 16 vCPUs (AMD EPYC).", "pydefect, finite-size charge corrections, 7 runs: 2 s each on 4 vCPUs (AMD EPYC), summing to 14 s.", "Its runs, timed or not, include those on the perfect crystal, and any on an element, but not those behind its hull of competing phases."]}}